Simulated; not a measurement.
{"formula": "Zn6VO4(PO4)3", "space_group": "P1", "property": "spin–orbit splittings at the band edges", "method": {"name": "r²SCAN with spin–orbit coupling", "program": "dft", "known_error": "In our tests on 11 semiconductors with no atom heavier than tellurium, r²SCAN's split-off energies were typically 5% under the measured ones (in Carrier and Wei, arXiv:cond-mat/0403409), while its gaps are usually too narrow, and its spin splittings have had only one test against measurement (Sakano et al., arXiv:1205.3005)."}, "notes": ["The bands, and so the gap, were made self-consistent with spin–orbit coupling, with no atom moved.", "Coordinates of k are in the reciprocal axes of the conventional cell.", "The remaining notes are on the crystal's structure and ground state.", "In our tests on thirteen oxides of pentavalent V, the gap in r²SCAN was from 13% narrower than the measured one to 30% wider, and more often wider."], "structure": {"cell": {"a": 5.323, "b": 8.305, "c": 8.361, "alpha": 74.06, "beta": 71.95, "gamma": 89.96}, "sites": [["Zn", "1a", 0, 0, 0], ["Zn", "1a", 0.0181, 0.466, 0.6331], ["Zn", "1a", 0.3714, 0.9214, 0.2596], ["Zn", "1a", 0.5797, 0.5081, 0.9887], ["Zn", "1a", 0.9057, 0.9586, 0.627], ["Zn", "1a", 0.9702, 0.4393, 0.2464], ["V", "1a", 0.3995, 0.2421, 0.39], ["P", "1a", 0.1358, 0.6871, 0.8657], ["P", "1a", 0.5656, 0.1793, 0.8752], ["P", "1a", 0.8088, 0.7451, 0.3808], ["O", "1a", 0.0413, 0.8613, 0.2231], ["O", "1a", 0.0338, 0.8656, 0.8357], ["O", "1a", 0.1657, 0.6335, 0.7027], ["O", "1a", 0.2455, 0.0415, 0.4345], ["O", "1a", 0.2663, 0.3151, 0.5611], ["O", "1a", 0.2661, 0.1815, 0.9314], ["O", "1a", 0.3289, 0.3766, 0.2096], ["O", "1a", 0.3839, 0.6917, 0.9183], ["O", "1a", 0.5739, 0.7372, 0.3154], ["O", "1a", 0.6366, 0.0666, 0.0383], ["O", "1a", 0.6896, 0.1185, 0.7163], ["O", "1a", 0.6938, 0.3622, 0.8342], ["O", "1a", 0.7308, 0.2409, 0.3341], ["O", "1a", 0.7538, 0.8056, 0.5417], ["O", "1a", 0.9083, 0.5656, 0.4214], ["O", "1a", 0.9125, 0.5653, 0.0258]], "relaxed_in": "r²SCAN", "starting_structure": "a calculated one from the Materials Project"}, "values": {"r²SCAN_gap_without_the_coupling_eV": 3.81, "r²SCAN_gap_with_the_coupling_eV": 3.81, "valence_top_at": "zone-boundary point k = (0.5, 0, 0)", "conduction_bottom_at": "zone-boundary point k = (0.5, −0.5, 0)", "valence_spin_splitting_meV": 0, "valence_spin_splitting_coefficient_α_eV_Å": "under 0.05", "conduction_spin_splitting_meV": 0, "conduction_spin_splitting_coefficient_α_eV_Å": "under 0.05"}, "ground_state": {"method": "r²SCAN", "program": "dft", "energy_above_hull_meV_per_atom": 5, "magnetic_order": "none"}, "notes_on_the_results": {"notes": ["Without the coupling, neither edge is a threefold level that lies clear of the other bands, so no split-off energy is given.", "Spins at the valence edge: the band's two branches lie within 1 meV of each other. Near the zone-boundary point k = (0.5, 0, 0) they have no splitting that is linear in k, or one with a coefficient under 0.05 eV Å. The fit gives about 0.009, which is too small to be resolved here.", "Spins at the conduction edge: the band's two branches lie within 1 meV of each other. Near the zone-boundary point k = (0.5, −0.5, 0) they have no splitting that is linear in k, or one with a coefficient under 0.05 eV Å. The fit gives about 0.005, which is too small to be resolved here."]}, "run_times": {"this_property": ["r²SCAN+SOC single point with band energies (26 atoms, 36 k-points, with a search for the band edges over many further k-points): 98 s on 16 vCPUs (AMD EPYC)."]}}